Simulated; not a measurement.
{"formula": "Tl6SeI4", "space_group": "P4/mnc", "property": "electric field gradients and quadrupole couplings", "method": {"name": "r²SCAN+rVV10", "program": "dft", "known_error": "In our tests on 74 crystals, 83 quadrupole couplings of various elements lay typically 10% from the measured ones, and within 25% four times in five, though small ones can be far off."}, "notes": ["The gradients are for atoms at rest. Vzz is the tensor's principal value of largest size. A coupling is the size of eQVzz/h, for the isotope's tabulated quadrupole moment Q (Stone, IAEA, INDC(NDS)-0833, 2021). A site's number counts its element's sites in the structure's order.", "Spin–orbit coupling is left out, which can move the gradients at and beside Tl and I. In our tests it moved some heavy elements' by next to nothing, and Bi's in Bi₂Se₃ by over half.", "We haven't compared a gradient at Tl1 and Tl2 with measurement, so the known error doesn't cover it.", "The remaining notes are on the crystal's structure and ground state.", "Without spin–orbit coupling, the gap in r²SCAN+rVV10 of a halide of Tl or Pb is typically about 10% too narrow.", "With spin–orbit coupling a gap in r²SCAN+rVV10 is usually too narrow, so it needn't be nearer the real one than the gap without."], "caution": "The crystal's structure or ground state is in some doubt; see the notes after the results.", "values": {"sites": {"Tl1": {"Vzz_1e21_V_per_m2": -21.6, "asymmetry": 0.0}, "Tl2": {"Vzz_1e21_V_per_m2": -14.3, "asymmetry": 0.07}, "Se": {"Vzz_1e21_V_per_m2": 3.62, "asymmetry": 0.0}, "I": {"Vzz_1e21_V_per_m2": 4.39, "asymmetry": 0.72, "Vzz_axis": "at 35° to its shortest bond (to Tl)", "isotope": "127I", "quadrupole_coupling_size_MHz": 73.0, "highest_NQR_line_MHz": 20.2}}}, "structure": {"cell": {"a": 9.126, "c": 9.696}, "sites": [["Tl", "4e", 0, 0, 0.3064], ["Tl", "8h", 0.1106, 0.3181, 0], ["Se", "2a", 0, 0, 0], ["I", "8g", 0.1632, 0.6632, 0.25]], "relaxed_in": "r²SCAN+rVV10", "starting_structure": "a measured one from the Crystallography Open Database"}, "ground_state": {"method": "r²SCAN+rVV10", "program": "dft", "energy_above_hull_meV_per_atom": 0, "magnetic_order": "none"}, "notes_on_the_results": {"notes": ["By Löwdin's projections, I's p orbital along the axis of Vzz holds 1.70 electrons, and the two across it 1.75 each on average. These counts move charge from anions to cations, so they compare only between sites with like neighbours, and to about 0.03 electron. In our tests an imbalance of under 0.2 electron followed the gradient poorly.", "The remaining notes are on the crystal's structure and ground state.", "The ground state's band edges weren't searched for again with spin–orbit coupling, so its gap with that may be too wide."]}, "run_times": {"this_property": ["r²SCAN+rVV10 single point with electric field gradients (22 atoms, 54 k-points): 17 s on 16 vCPUs (AMD EPYC).", "r²SCAN+rVV10 single point (22 atoms, 54 k-points): 22 s on 16 vCPUs (AMD EPYC).", "Together these used 10 vCPU-minutes."]}}